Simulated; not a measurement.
{"formula": "CaRuAl11", "space_group": "C2/m", "property": "optical response and colour of a metal", "method": {"name": "r²SCAN", "program": "dft", "known_error": "In our tests on 21 metals, its reflectance near 633 nm missed the measured one by 4 percentage points in the median, but by 19 to 28 in copper, TiN and AuAl₂, and in an earlier test by 38 in VN."}, "notes": ["The spectrum is that of independent particles, without local fields or spin–orbit coupling. The free electrons' damping isn't calculated, but taken as 0.1 eV. The transitions between bands are smeared by 0.1 eV, and their lifetimes, which would smooth peaks and dips, are left out.", "A reflectance is a flat surface's at normal incidence, and the colour is that of its mirror reflection in daylight. They and ε are means over polarisations. The film is free-standing and has that mean ε, and the sunlight is AM1.5G. The sphere is far smaller than the wavelength, and a value for a range is a mean over photon energy.", "The lowest plasmon is taken as the first energy at which ε₁ rises through zero with an ε₂ under 2, or under 5 if that zero is sharp. The strongest peak of energy loss can lie far higher. Over 8 eV ε₁ often grazes zero, so the plasmon can be many eV wide, and another zero could have counted. Its energy hasn't been tested against measurement."], "values": {"unscreened_plasma_energy_of_free_electrons_eV": 5.01, "least_unscreened_plasma_energy_over_polarisations_eV": 4.08, "polarisation_of_plasmon_and_onset": "in the direction in which the crystal conducts best", "lowest_plasmon_eV": 15.93, "interband_onset_eV": null, "reflectance_percent": {"450 nm": 69, "550 nm": 69, "633 nm": 70, "650 nm": 70}, "permittivity_at_633_nm": {"ε1": -14, "ε2": 32}, "interband_ε2": {"0.5 eV": 129, "0.75 eV": 84, "1 eV": 65, "1.25 eV": 51, "1.5 eV": 40, "2 eV": 31, "3 eV": 18, "5 eV": 5.5}, "plasmonic_quality_−ε1/ε2_at_633_nm": 0.42, "colour_CIELAB": {"L*": 86, "a*": 1, "b*": 0, "C*": 1}, "sunlight_absorbed_by_an_opaque_piece_percent": 28, "daylight_through_a_10_nm_film_percent": 13, "width_of_hyperbolic_range_eV": 0.0, "absorption_of_a_small_sphere_in_water_um2_per_um3": {"400 to 700 nm": 9.0, "700 to 1350 nm": 2.8}, "mean_interband_ε2_from_800_to_2500_nm": 68}, "structure": {"cell": {"a": 5.233, "b": 12.739, "c": 7.02, "beta": 111.01}, "sites": [["Ca", "2a", 0, 0, 0], ["Ru", "2d", 0, 0.5, 0.5], ["Al", "2c", 0, 0, 0.5], ["Al", "4e", 0.25, 0.25, 0], ["Al", "8j", 0.1055, 0.3916, 0.2242], ["Al", "8j", 0.187, 0.1732, 0.3603]], "relaxed_in": "r²SCAN", "starting_structure": "a calculated one from the Alexandria database"}, "ground_state": {"method": "r²SCAN", "program": "dft", "energy_above_hull_meV_per_atom": 41, "magnetic_order": "none"}, "notes_on_the_results": {"notes": ["The free electrons' plasma energy is 5.01 eV (5.7 at 38° from c, 5.1 at 17° from a and 4.1 along b). The plasmon is given for light polarised in the direction in which the crystal conducts best. With the transitions between bands, the lowest plasmon lies at 15.93 eV, where that polarisation's ε₁ rises through zero and ε₂, with the free electrons' part, is 0.18.", "For light polarised in the direction in which the crystal conducts best, the ε₂ of the transitions between bands is already over 1 at 0.3 eV, the lowest energy that is looked at, so no onset is given. A clear window, in which it stays under 1 just above the plasmon, is looked for only where the plasmon lies under 5 eV.", "At 633 nm, depending on the polarisation, the reflectance runs from 68 to 74%, a contrast of 6 points.", "The absorption of a small sphere of it in water has no strong, clear peak between 0.5 and 5 eV, but rises to 61 μm² per μm³ by 5 eV. The sphere's plasmon needs ε₁ near −3.5 and a small ε₂."]}, "run_times": {"this_property": ["r²SCAN single point with independent-particle optics (13 atoms, 324 k-points, 107 bands, k·p interpolation between the k-points): 40 s on 16 vCPUs (AMD EPYC)."]}}